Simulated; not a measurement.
{"formula": "KAg2RhF6", "space_group": "R-3", "property": "electric field gradients and quadrupole couplings", "method": {"name": "r²SCAN", "program": "dft", "known_error": "In our tests on 74 crystals, 83 quadrupole couplings of various elements lay typically 10% from the measured ones, and within 25% four times in five, though small ones can be far off."}, "notes": ["The gradients are for atoms at rest. Vzz is the tensor's principal value of largest size. A coupling is the size of eQVzz/h, for the isotope's tabulated quadrupole moment Q (Stone, IAEA, INDC(NDS)-0833, 2021).", "The remaining notes are on the crystal's structure and ground state.", "r²SCAN puts Cu's and Ag's filled d levels too high, so such a compound's gap is typically 1 to 2 eV too narrow, and can close."], "values": {"sites": {"K": {"Vzz_1e21_V_per_m2": 1.64, "asymmetry": 0.0, "Vzz_axis": "along c", "isotope": "39K", "quadrupole_coupling_size_MHz": 2.39, "highest_NQR_line_MHz": 1.19}, "Ag": {"Vzz_1e21_V_per_m2": 6.48, "asymmetry": 0.0}, "Rh": {"Vzz_1e21_V_per_m2": -0.57, "asymmetry": 0.0}, "F": {"Vzz_1e21_V_per_m2": 13.2, "asymmetry": 0.19}}}, "structure": {"cell": {"a": 6.153, "c": 14.189}, "sites": [["K", "3a", 0, 0, 0], ["Ag", "6c", 0, 0, 0.2678], ["Rh", "3b", 0, 0, 0.5], ["F", "18f", 0.0061, 0.267, 0.5804]], "relaxed_in": "r²SCAN", "starting_structure": "a calculated one from the Alexandria database"}, "ground_state": {"method": "r²SCAN", "program": "dft", "energy_above_hull_meV_per_atom": 31, "magnetic_order": "none"}, "run_times": {"this_property": ["r²SCAN single point with electric field gradients (10 atoms, 7×7×7 k-mesh): 19 s on 4 vCPUs (Intel Xeon)."]}}